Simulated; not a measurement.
{"material": "arsenene on PtO₂", "family": "stacked monolayers of unlike semiconductors", "design": {"first": "PtO2", "second": "arsenene"}, "what": "The band offsets of one monolayer on another. The barrier for an electron is the second sheet's conduction edge less the first's, and for a hole the first's valence edge less the second's. Where a sheet's two faces are of different elements, the one named last faces the other sheet. A polar sheet's free structure may be given either way up. No sheet's stability was tested. Structures are Cartesian, in Å.", "method": "The programs are VASP 6.6.1 (our patched build r9) and our DFT code, both without spin polarisation. Each free sheet is relaxed in r²SCAN+rVV10 in VASP, within its structure type, after a rough relaxation in PBEsol. Its band edges against the vacuum are from HSE06 in VASP, plus a shift by spin–orbit coupling. Its r²SCAN edges, which are given for comparison, are also VASP's, without the coupling. The free sheet of PtO₂ has VASP's harder PAW datasets O_h and Pt_sv_GW, in our patched build r10, with cutoffs of 1,100 eV for its relaxation and 800 eV for its bands. For PtO₂, the spin–orbit shift is from r²SCAN in VASP. For arsenene, the spin–orbit shift is from r²SCAN in VASP. A slightly strained common cell gives the spacing, the binding and the dipole that joining makes, which is added to the offsets. The cell is fitted to PtO₂ as relaxed with VASP's standard PAW datasets O and Pt, which VASP also uses for the stack. The stack is relaxed in r²SCAN+rVV10 in VASP, with no dipole correction, and then in our DFT code, with a dipole correction, to forces of 0.03 eV/Å. Its binding and dipole are from single points in r²SCAN+rVV10 in our DFT code, with a dipole correction and without spin–orbit coupling. The common cell stands for a twisted or incommensurate stack, on which the spacing and binding depend. The sheets' mixing of states and screening of each other are left out, as are excitons, and an alloy is one ordered cell. The check against measurements used only VASP, with spin–orbit shifts from r²SCAN, so the steps in our DFT code and the harder datasets are untested against measurement.", "check_against_measurements": {"summary": "No barrier for electrons was scored against a measurement in this family. Five between dichalcogenides of Mo, W or Pt were missed by 0.07 eV on average (Baranowski 2017, Li 2021, Catanzaro 2023, Zhao 2024, Zhang 2025). The one that was found for another sheet, from MoS₂ into BN, is converted from two measurements for holes that disagree (Xing 2020, Huberich 2026), and the calculation is 1.3 eV under their mean. The barrier for holes failed its check, mostly through doubtful measurements that it missed by up to 2.8 eV, as from WSe₂ into SnS₂ (Zribi 2019). It was 0.4 to 0.5 eV too small into BN from three dichalcogenides (Ulstrup 2019, Sushko 2020, Magorrian 2022), and 0.4 too large from MoSe₂ into PbI₂ (Xiao 2020). From WS₂ into GaS it is 0.97 eV, against 0.58 for stoichiometric GaS and 0.92 for a sulphur-poor film (Lu 2021). The least change below is a guess from those misses. No binding energy was checked.", "properties": {"barrier for electrons": {"bar": "unchecked", "least_change_taken_as_resolved": "0.6 eV"}}, "failed": {"barrier for holes": "an error in a change of 1.12 eV, against a bar of 0.35 and 1.07 for predicting no change, mostly through three doubtful measurements among nine"}}, "first": {"name": "PtO2", "formula": "PtO2", "structure_type": "octahedra, like CdI₂", "edges_against_the_facing_vacuum_eV": {"r2SCAN": {"valence": -7.298, "conduction": -5.162}, "HSE06": {"valence": -8.283, "conduction": -4.818}, "HSE06_with_spin_orbit_shift": {"valence": -8.257, "conduction": -4.794}}, "edges_in_this_cell's_zone": ["0.32 Å⁻¹ from Γ", "0.78 Å⁻¹ from Γ"], "gap_eV": 3.463, "least_direct_gap_eV": 3.886, "vacuum_rise_from_far_to_facing_side_eV": -0.0, "before_relaxing": {"symbols": ["O", "Pt", "O"], "cell": [[2.8886, 0.0, 0.0], [-1.4443, 2.501601, 0.0], [0.0, 0.0, 16.279529]], "positions": [[-0.0, 1.667734, 7.0], [0.0, 0.0, 8.139765], [1.4443, 0.833867, 9.279529]]}, "relaxed": {"symbols": ["O", "Pt", "O"], "cell": [[3.106927, 0.0, 0.0], [-1.553464, 2.690678, 0.0], [0.0, 0.0, 15.89357]], "positions": [[-0.0, 1.793785, 7.0], [-0.0, 0.0, 7.946785], [1.553464, 0.896893, 8.89357]]}}, "second": {"name": "arsenene", "formula": "As", "structure_type": "a buckled honeycomb", "edges_against_the_facing_vacuum_eV": {"r2SCAN": {"valence": -5.662, "conduction": -3.724}, "HSE06": {"valence": -5.839, "conduction": -3.596}, "HSE06_with_spin_orbit_shift": {"valence": -5.713, "conduction": -3.596}}, "edges_in_this_cell's_zone": ["Γ", "0.68 Å⁻¹ from Γ"], "gap_eV": 2.117, "least_direct_gap_eV": 2.726, "vacuum_rise_from_far_to_facing_side_eV": 0.0, "before_relaxing": {"symbols": ["As", "As"], "cell": [[3.5224, 0.0, 0.0], [-1.7612, 3.050488, 0.0], [0.0, 0.0, 15.236379]], "positions": [[0.0, 0.0, 7.0], [0.0, 2.033659, 8.236379]]}, "relaxed": {"symbols": ["As", "As"], "cell": [[3.564019, 0.0, 0.0], [-1.78201, 3.086531, 0.0], [0.0, 0.0, 15.377451]], "positions": [[0.0, 0.0, 7.0], [0.0, 2.057687, 8.377451]]}}, "alignment": "type II, with electrons in PtO₂ and holes in arsenene, 1.17 eV apart", "barriers_from_first_into_second_eV": {"electron": 0.951, "hole": -2.297}, "stack": {"principal_strains": [[-0.0016, -0.0016], [0.005, 0.005]], "spacing_A": 3.025, "rigid_binding_meV_per_A2": 15.62, "rise_of_second_sheet_by_the_dipole_eV": -0.247, "before_relaxing": {"symbols": ["O", "Pt", "O", "O", "Pt", "O", "O", "Pt", "O", "O", "Pt", "O", "As", "As", "As", "As", "As", "As"], "cell": [[6.203809, 0.0, 0.0], [-3.101905, 5.372656, 0.0], [0.0, 0.0, 20.315802]], "positions": [[-0.0, 1.790885, 7.0], [0.0, 0.0, 7.948176], [1.550952, 0.895443, 8.896351], [-1.550952, 4.477213, 7.0], [-1.550952, 2.686328, 7.948176], [-0.0, 3.581771, 8.896351], [3.101904, 1.790885, 7.0], [3.101904, 0.0, 7.948176], [4.652856, 0.895443, 8.896351], [1.550952, 4.477213, 7.0], [1.550952, 2.686328, 7.948176], [3.101904, 3.581771, 8.896351], [3.411904, 1.960885, 13.315802], [2.377936, 0.17, 11.938351], [0.31, 3.751771, 13.315802], [-0.723968, 1.960886, 11.938351], [0.31, 0.17, 13.315802], [2.377936, 3.751771, 11.938351]]}, "relaxed": {"symbols": ["O", "Pt", "O", "O", "Pt", "O", "O", "Pt", "O", "O", "Pt", "O", "As", "As", "As", "As", "As", "As"], "cell": [[6.203809, 0.0, 0.0], [-3.101905, 5.372656, 0.0], [0.0, 0.0, 20.33752]], "positions": [[0.106287, 1.832612, 7.017602], [0.103537, 0.04262, 7.967838], [1.652121, 0.9432, 8.916713], [-1.449334, 4.517917, 7.017652], [-1.446426, 2.728478, 7.968102], [0.103554, 3.624571, 8.920704], [3.205458, 1.833547, 7.018017], [3.204663, 0.042093, 7.968098], [4.753276, 0.933737, 8.917479], [1.653672, 4.522637, 7.017674], [1.654451, 2.729997, 7.967861], [3.21091, 3.623562, 8.917095], [3.205332, 1.876314, 13.28715], [2.185361, 0.056222, 11.944867], [0.103028, 3.665348, 13.352533], [-0.913918, 1.901847, 11.942157], [0.102205, 0.085145, 13.291527], [2.139149, 3.668744, 11.94314]]}}, "run_times": ["relaxation in r²SCAN+rVV10, in our DFT code (18 atoms): 209 s on 8 vCPUs (Intel Xeon).", "single point in r²SCAN+rVV10, in our DFT code, 3 runs (6 to 18 atoms): 13 to 26 s each on 8 vCPUs (Intel Xeon)."]}